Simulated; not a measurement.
{"film": "amorphous In–Ga oxide (In:Ga = 3:1)", "defect": "one added H", "series": "Added H atoms in amorphous In–Ga oxide (In:Ga = 3:1), from site to site", "method": "Plane-wave PAW DFT in our DFT code, at the one k-point (¼, ¼, ¼) and at the film's own fixed lattice. r²SCAN found the structures, with the middle of a smooth cutoff at 330 eV in the searches and then at 540 eV. HSE06, DD-PBE0 and HISS are single points at those structures, at 510 eV. DD-PBE0 has 1/ε∞ = 0.255 of exact exchange, by the film's calculated ε∞, and HISS is a double range-separated hybrid. An even number of electrons was relaxed without spin, and then tested for a lower magnetic state in r²SCAN, but in the hybrids only at saddles with a narrow gap. \"HSE06, relaxed\" is no single point, but has each structure converged again in HSE06. At each charge DFT relaxed starting structures about the site, and for a full shell that stayed there a learned potential proposed more. The lowest form at the site was taken, which needn't be the lowest in the cell. Where hops were searched, it then settled, step by step, into any lower minimum that it reaches with its electrons kept, either over less than 0.2 eV or, if that minimum is no hop away, by a way no higher than its lowest hop. Values are for the settled form unless they say otherwise. H was searched throughout one sphere, of radius 3.5 Å about an O, so its forms lie at different places. At +1 it's a hydroxyl. At −1 it was searched as H⁻ on metal, and separately as a hydroxyl beside two electrons that metals trap within 4.2 Å of the H, and a level takes the lower of those in each method unless it says otherwise. That second search mostly began by drawing two metals together as the O between them made way. It had no learned potential, hops or settling, so how fast its form arises is unknown, and charge 0 wasn't started from it. A hop moves an O or H by over 1.5 Å to another site, or changes what an H is bonded to. It keeps any trapped electrons at every minimum and saddle on its way, and in r²SCAN has a barrier back of at least 0.15 eV. Its barrier is r²SCAN's highest saddle over the start, with no zero-point energy or correction for images. Where it has several, those within 0.1 eV of that one were tested too, and some lower ones, as where its prefactor is large. Its rate adds the waiting time over any of them that lengthens the wait by a quarter or more in some method. An untested one may still be the slowest. A rate is along that one way, and counts no time in any minimum but the start. A hop's end may fall further. A single hop may be undone, so these aren't the activation energies of diffusion. Climbing-image nudged elastic bands (NEBs) ran towards the likeliest neighbouring minima. A saddle was sought at each hump, and any that converged was relaxed down both sides, until saddles, or NEBs with no hump, joined the two ends, or a few rounds had run. The lowest hops found are given, with each sort of end in turn. Rates are from harmonic transition-state theory with quantum modes and no thermal expansion, times Skodje and Truhlar's tunnelling factor for a parabolic barrier. A prefactor is one saddle's rate divided by exp(−barrier/kT), so it includes the zero-point energy, which the barrier leaves out. Every method's rate has r²SCAN's prefactor, in which any other mode within 15 cm⁻¹ of zero counts as 15. The modes are the whole cell's, at the lower cutoff. Structures and charges are r²SCAN's. In, Ga and Zn count as bonded to O within 2.65, 2.35 and 2.5 Å, and to H within 2.45, 2.2 and 2.25. A bond to O is broken or made if it passes that by 0.15 Å on both sides. Coordinates are in Å from the O, the vacant site, the H or the middle of two H.", "film's_making": "The film is modelled by 8 cubic, periodic and stoichiometric cells of 180 atoms, with no surface and no hydrogen of their own. A learned potential cooled each from a melt, at 10 K/ps from 1,900 to 700 K, at no pressure. r²SCAN relaxed the cells to zero pressure, though a cube keeps a shear stress of about 1 GPa, and aged them: it put a vacancy (neutral, and +2) or a proton at each O, or a hydride beside each metal atom, relaxed, undid that and relaxed again, and kept any form that was over 0.04 eV lower with no O–O or metal–metal bond. A wider search can still find lower ones. A sputtered or ALD film isn't made so, and its structure may differ.", "known_errors": "At 34 sites r²SCAN's search was repeated with twice the effort and another seed. Of their 50 lowest barriers, 37 stayed within 0.05 eV. The rest moved by a median of 24%, and three several-fold, mostly as the defect began in another form. At the full cutoff and with opposite finite differences, 12 hops' r²SCAN prefactors moved by 0.08 of a decade (root mean square; 20%), but the harmonic approximation itself wasn't tested. Converged again in cells eight times as large, in r²SCAN at the lower cutoff, 61 barriers moved by 0.10 eV (root mean square; 12% of their mean), and most where the defect rearranges the film widely. Nine more had saddles whose filled level lay over r²SCAN's conduction edge or within 0.3 eV of it, and at least four of those ionised. Even with their electrons kept at the defect, the nine fell by 25% on average (17% in HSE06 at those structures), and two by over 75%. At the same structures, 31 r²SCAN barriers differed in VASP by 0.05 eV (root mean square; 6%). Against the RPA at the same structures, 36 barriers of defects with H were on average 12% lower in r²SCAN, and 7 to 8% in HSE06 and DD-PBE0, while HISS's scattered by 12%. For 24 of bare vacancies, the root mean square difference was 5% in HSE06 and DD-PBE0, 10% in r²SCAN and 14% in HISS. ", "lab_check": "We found no measurement of single hops in a film, or of H⁻'s, so only H⁺'s long-range diffusion was tested. For H⁺ in crystalline In₂O₃, HSE06's diffusivity at 450 °C was 6 times the measured one, within our bar of 30 times, but its activation energy was 44% (0.21 eV) too high, which misses our bar of 25%. In amorphous InGaZnO₄, HSE06's diffusivity (a geometric mean of eight cells) was off from four measured ones by a factor of 12 (from the logarithms' root mean square), within the bar of 30, being about 12 times too low at 100 °C and 19 times too high at 400. Its activation energy was 54% (0.44 eV) over the slope through those four, which misses the bar of 25%, and the other methods' were 46 to 68% over. The search was widened after the first comparison, in which HSE06 had a factor of 14 and 61%. The four are from one study, by way of a later paper's figure, of films rich in H whose ratio we took to be 1:1:1, and don't lie on one line: deuterium's slope up to 200 °C is 0.89 eV, and H's from 300 °C is 1.29. In crystalline ZnO, where we set no bar as measured slopes disagree, HSE06's diffusivity at 300 °C was about 85 times two measured ones, which traps may lower. Models of films' anneals and transistors' drift that were built on like calculations have missed their tests against measurements.", "cell": {"atoms": "In54 Ga18 O108", "side_Å": 13.28, "film's_density_g/cm³": 6.51}, "site": "cell 6, site 172, an O that was chosen at random, apart from its cell's others", "charges": [{"charge": "+1", "start": {"hydrogen_is": "a hydroxyl", "hydrogen": [{"nearest_O_Å": 0.974, "next_O_Å": 1.93, "between_those_O_Å": 2.69, "nearest_O's_metals": "Ga at 2.11 Å (6 O), In at 2.27 Å (6 O), In at 2.57 Å (6 O)", "Bader_charge_e": 0.59}]}, "search": "17 relaxations at neighbouring places, 34 NEBs and 51 saddles", "hops": [{"hop": "the proton moves to another O", "saddles_on_the_way": 1, "H_moves_Å": [0.76], "film's_change": {"furthest_move": "O by 0.47 Å", "bonds_made": "2 In–O and 1 Ga–O"}, "saddle": {"its_unstable_mode_moves_most": "H", "hydrogen": [{"nearest_O_Å": 1.155, "next_O_Å": 1.3, "between_those_O_Å": 2.42, "nearest_O's_metals": "In at 2.06 Å (5 O), In at 2.10 Å (6 O), In at 2.37 Å (6 O)", "Bader_charge_e": 0.61}], "atoms_within_3.5_Å_of_the_moving_H_xyz": "H 0.00 0.00 0.00; O 0.55 0.10 1.01; O -0.74 0.32 -1.03; In -0.48 2.20 0.58; Ga -2.43 -0.35 -0.12; In 2.46 0.57 0.38; O -1.99 0.96 1.36; O -1.64 -1.81 0.93; In -0.70 -0.47 2.59; O 1.57 2.46 0.04; O 2.38 0.58 -1.68; O 2.58 -1.66 -0.01; O 0.11 -2.65 -1.67; In -0.95 -0.96 -2.88; O -2.56 -1.57 -1.59; In 2.07 -1.73 -2.07; In 1.22 2.38 -2.13; O -0.72 3.05 -1.40", "imaginary_wavenumber_cm⁻¹": 708}, "end": {"hydrogen_is": "a hydroxyl", "hydrogen": [{"nearest_O_Å": 0.978, "next_O_Å": 1.99, "between_those_O_Å": 2.74, "nearest_O's_metals": "In at 2.12 Å (6 O), In at 2.12 Å (6 O), In at 2.44 Å (6 O)", "Bader_charge_e": 0.6}]}, "end_over_the_start_eV": {"r²SCAN": 0.18, "HSE06": 0.29, "DD-PBE0": 0.3, "HISS": 0.48, "HSE06, relaxed": 0.27}, "barrier_eV": {"r²SCAN": 0.35, "HSE06": 0.4, "DD-PBE0": 0.41, "HISS": 0.54, "HSE06, relaxed": 0.39}, "barrier's_range_across_methods": {"eV": 0.19, "percent_of_their_mean": 45}, "zero-point_change_eV": -0.12, "rates": {"100 °C": {"prefactor_THz": 320.0, "log10_of_the_rate_per_second": {"r²SCAN": 9.8, "HSE06": 9.2, "DD-PBE0": 9.0, "HISS": 7.3, "HSE06, relaxed": 9.2}, "range_in_decades": 2.5, "H's_rate_over_D's": 3.2}, "250 °C": {"prefactor_THz": 110.0, "log10_of_the_rate_per_second": {"r²SCAN": 10.7, "HSE06": 10.2, "DD-PBE0": 10.1, "HISS": 8.9, "HSE06, relaxed": 10.2}, "range_in_decades": 1.8, "H's_rate_over_D's": 2.4}, "400 °C": {"prefactor_THz": 62.0, "log10_of_the_rate_per_second": {"r²SCAN": 11.2, "HSE06": 10.8, "DD-PBE0": 10.7, "HISS": 9.8, "HSE06, relaxed": 10.8}, "range_in_decades": 1.4, "H's_rate_over_D's": 2.0}}}, {"hop": "the proton moves to another O", "saddles_on_the_way": 2, "at_the_highest": "a rearrangement on the way", "H_moves_Å": [3.03], "film's_change": {"furthest_move": "In by 0.84 Å", "move_over_0.5_Å": "1 In", "bonds_broken": "1 In–O", "bonds_made": "2 In–O and 2 Ga–O"}, "saddle": {"its_unstable_mode_moves_most": "H", "hydrogen": [{"nearest_O_Å": 0.972, "next_O_Å": 2.06, "between_those_O_Å": 2.97, "nearest_O's_metals": "In at 2.10 Å (6 O), In at 2.15 Å (6 O), In at 2.46 Å (6 O)", "Bader_charge_e": 0.58}], "atoms_within_3.5_Å_of_the_moving_H_xyz": "H 0.00 0.00 0.00; O 0.93 -0.29 0.05; O -2.00 0.01 0.49; O 0.48 1.94 1.31; In 1.41 0.09 2.06; In -0.11 2.47 -0.74; O 0.88 1.26 -2.08; In 0.97 -2.41 -0.33; O -0.20 -1.77 -2.13; In -2.05 -1.47 -1.25; In -1.45 1.55 2.18; O -0.31 0.03 3.12; O 1.49 -2.23 1.76; In 3.05 0.49 -0.90; O -2.46 0.60 -2.03; O -1.97 2.68 0.30; O -1.01 -3.18 -0.05; O 2.64 -1.57 -1.39; Ga -3.18 1.31 -0.46", "imaginary_wavenumber_cm⁻¹": 104}, "end": {"hydrogen_is": "a hydroxyl", "hydrogen": [{"nearest_O_Å": 1.006, "next_O_Å": 1.56, "between_those_O_Å": 2.51, "nearest_O's_metals": "In at 2.09 Å (5 O), In at 2.18 Å (5 O), In at 2.23 Å (6 O)", "Bader_charge_e": 0.63}]}, "end_over_the_start_eV": {"r²SCAN": 0.39, "HSE06": 0.47, "DD-PBE0": 0.49, "HISS": 0.68, "HSE06, relaxed": 0.48}, "barrier_eV": {"r²SCAN": 0.63, "HSE06": 0.76, "DD-PBE0": 0.78, "HISS": 0.99, "HSE06, relaxed": 0.76}, "barrier's_range_across_methods": {"eV": 0.36, "percent_of_their_mean": 46}, "zero-point_change_eV": -0.06, "rates": {"100 °C": {"prefactor_THz": 78.0, "log10_of_the_rate_per_second": {"r²SCAN": 5.4, "HSE06": 3.6, "DD-PBE0": 3.4, "HISS": 0.5, "HSE06, relaxed": 3.6}, "range_in_decades": 4.8, "H's_rate_over_D's": 1.0}, "250 °C": {"prefactor_THz": 61.0, "log10_of_the_rate_per_second": {"r²SCAN": 7.7, "HSE06": 6.4, "DD-PBE0": 6.3, "HISS": 4.3, "HSE06, relaxed": 6.5}, "range_in_decades": 3.4, "H's_rate_over_D's": 1.0}, "400 °C": {"prefactor_THz": 55.0, "log10_of_the_rate_per_second": {"r²SCAN": 9.0, "HSE06": 8.0, "DD-PBE0": 7.9, "HISS": 6.3, "HSE06, relaxed": 8.1}, "range_in_decades": 2.7, "H's_rate_over_D's": 1.0}}}, {"hop": "the proton moves to another O", "saddles_on_the_way": 1, "H_moves_Å": [1.25], "film's_change": {"furthest_move": "O by 0.71 Å", "move_over_0.5_Å": "2 O", "bonds_broken": "2 In–O", "bonds_made": "2 In–O and 1 Ga–O"}, "saddle": {"its_unstable_mode_moves_most": "H", "hydrogen": [{"nearest_O_Å": 1.213, "next_O_Å": 1.28, "between_those_O_Å": 2.45, "nearest_O's_metals": "In at 2.13 Å (6 O), In at 2.15 Å (6 O), In at 2.37 Å (6 O)", "Bader_charge_e": 0.59}], "atoms_within_3.5_Å_of_the_moving_H_xyz": "H 0.00 0.00 0.00; O 0.26 -1.14 -0.33; O -0.48 1.18 -0.08; In -0.87 0.00 -2.08; Ga -2.25 0.58 0.82; O -1.52 -0.91 1.87; O -2.42 -0.60 -0.71; In 2.22 -0.85 -1.12; In -1.44 -2.30 0.30; O 0.91 1.23 2.49; O 2.58 1.35 -0.70; O 1.01 -0.32 -2.86; O 2.76 -0.85 0.97; In 2.57 1.33 1.38; In -0.16 2.85 1.60; O -1.84 1.83 2.31", "imaginary_wavenumber_cm⁻¹": 1150}, "end": {"hydrogen_is": "a hydroxyl", "hydrogen": [{"nearest_O_Å": 0.976, "next_O_Å": 2.23, "between_those_O_Å": 2.79, "nearest_O's_metals": "In at 2.20 Å (6 O), In at 2.21 Å (6 O), In at 2.50 Å (6 O)", "Bader_charge_e": 0.59}]}, "end_over_the_start_eV": {"r²SCAN": 0.41, "HSE06": 0.43, "DD-PBE0": 0.44, "HISS": 0.53, "HSE06, relaxed": 0.36}, "barrier_eV": {"r²SCAN": 0.98, "HSE06": 0.97, "DD-PBE0": 0.98, "HISS": 1.06, "HSE06, relaxed": 0.97}, "barrier's_range_across_methods": {"eV": 0.09, "percent_of_their_mean": 9}, "zero-point_change_eV": -0.11, "rates": {"100 °C": {"prefactor_THz": 360.0, "log10_of_the_rate_per_second": {"r²SCAN": 1.4, "HSE06": 1.4, "DD-PBE0": 1.3, "HISS": 0.3, "HSE06, relaxed": 1.5}, "range_in_decades": 1.2, "H's_rate_over_D's": 5.8}, "250 °C": {"prefactor_THz": 86.0, "log10_of_the_rate_per_second": {"r²SCAN": 4.5, "HSE06": 4.6, "DD-PBE0": 4.5, "HISS": 3.8, "HSE06, relaxed": 4.6}, "range_in_decades": 0.8, "H's_rate_over_D's": 3.2}, "400 °C": {"prefactor_THz": 44.0, "log10_of_the_rate_per_second": {"r²SCAN": 6.3, "HSE06": 6.4, "DD-PBE0": 6.3, "HISS": 5.7, "HSE06, relaxed": 6.4}, "range_in_decades": 0.7, "H's_rate_over_D's": 2.5}}}]}, {"charge": "−1", "start": {"hydrogen_is": "H on metal", "hydrogen": [{"nearest_O_Å": 2.344, "its_metals": "In at 1.80 Å (5 O), In at 1.93 Å (6 O)", "Bader_charge_e": -0.43}]}, "search": "22 relaxations at neighbouring places, 11 NEBs and 16 saddles", "ionising": "It can give electrons to the conduction band, as it becomes a hydroxyl. In r²SCAN the lowest such way found has its top 0.52 eV over the start. That is only an upper bound, and has no rate, since the band lies well over its true edge at this k-point.", "hops": [{"hop": "H moves among the metals", "saddles_on_the_way": 1, "H_moves_Å": [2.15], "film's_change": {"furthest_move": "O by 0.37 Å"}, "saddle": {"its_unstable_mode_moves_most": "H", "hydrogen": [{"nearest_O_Å": 2.283, "its_metals": "In at 1.81 Å (5 O), In at 2.45 Å (5 O)", "Bader_charge_e": -0.43}], "atoms_within_3.5_Å_of_the_moving_H_xyz": "H 0.00 0.00 0.00; In 0.47 0.68 1.61; O -1.08 1.12 -1.67; In -0.39 -0.89 -2.25; O -0.07 -1.46 1.99; O 1.52 2.07 0.20; O -1.84 -1.58 -0.87; In -2.64 0.46 -0.45; In 0.96 1.96 -1.86; O 2.44 -0.29 1.64; In 1.68 -2.19 1.06; O 1.35 0.05 -2.73; In -1.91 -2.11 1.32; O 2.44 -2.03 -0.95; O -2.64 1.90 1.09; O -0.84 1.24 3.09", "imaginary_wavenumber_cm⁻¹": 160}, "end": {"hydrogen_is": "H on metal", "hydrogen": [{"nearest_O_Å": 2.442, "its_metals": "In at 1.91 Å (5 O), In at 1.95 Å (5 O)", "Bader_charge_e": -0.47}]}, "end_over_the_start_eV": {"r²SCAN": -0.05, "HSE06": -0.03, "DD-PBE0": -0.03, "HISS": -0.04, "HSE06, relaxed": -0.03}, "barrier_eV": {"r²SCAN": 0.2, "HSE06": 0.21, "DD-PBE0": 0.21, "HISS": 0.25, "HSE06, relaxed": 0.21}, "barrier's_range_across_methods": {"eV": 0.05, "percent_of_their_mean": 22}, "zero-point_change_eV": -0.03, "rates": {"100 °C": {"prefactor_THz": 4.5, "log10_of_the_rate_per_second": {"r²SCAN": 9.9, "HSE06": 9.8, "DD-PBE0": 9.8, "HISS": 9.3, "HSE06, relaxed": 9.8}, "range_in_decades": 0.6, "H's_rate_over_D's": 1.4}, "250 °C": {"prefactor_THz": 3.8, "log10_of_the_rate_per_second": {"r²SCAN": 10.6, "HSE06": 10.5, "DD-PBE0": 10.5, "HISS": 10.2, "HSE06, relaxed": 10.5}, "range_in_decades": 0.4, "H's_rate_over_D's": 1.3}, "400 °C": {"prefactor_THz": 3.4, "log10_of_the_rate_per_second": {"r²SCAN": 11.0, "HSE06": 11.0, "DD-PBE0": 11.0, "HISS": 10.7, "HSE06, relaxed": 10.9}, "range_in_decades": 0.3, "H's_rate_over_D's": 1.3}}}]}], "note_on_the_runs": "A run of rough relaxations has up to four, with the time of all and the steps of the longest.", "run_times": ["rough r²SCAN relaxations of a search, in our DFT code, 11 runs (181 atoms): 106 to 602 s each on 8 vCPUs (AMD EPYC).", "rough r²SCAN bands, with their saddles and descents, in our DFT code, 45 runs (181 atoms): 311 to 2,730 s each on 8 vCPUs (AMD EPYC, Intel Xeon).", "r²SCAN saddle search and single point, in our DFT code, 5 runs (181 atoms): 362 to 1,298 s each on 8 vCPUs (AMD EPYC).", "single points in HSE06, DD-PBE0, HISS, with the search for lower states, in our DFT code, 8 runs (181 atoms): 39 to 59 s each on one H200.", "HSE06 saddle search and single point, in our DFT code, 4 runs (181 atoms): 28 to 32 s each on one H200.", "r²SCAN relaxation and single point, in our DFT code, 4 runs (181 atoms): 204 to 379 s each on 8 vCPUs (AMD EPYC).", "HSE06 relaxation and single point, in our DFT code, 4 runs (181 atoms): 22 to 29 s each on one H200.", "the whole cell's rough r²SCAN force constants, by finite differences, in our DFT code, 6 runs (181 atoms): 181 to 243 s each on one H200.", "the whole cell's rough r²SCAN force constants, by finite differences, in our DFT code (181 atoms): 217 s on one H100.", "single points in r²SCAN, HSE06, DD-PBE0, HISS, with the search for lower states, in our DFT code, 2 runs (181 atoms): 50 to 51 s each on one H100."]}